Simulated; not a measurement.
{"formula": "Al(NH3)2F3", "space_group": "C2/m", "property": "band gap", "method": {"name": "HSE06, without phonons or spin–orbit coupling, but for the values that name the coupling", "program": "dft"}, "structure": {"cell": {"a": 9.75, "b": 3.748, "c": 6.767, "beta": 132.24}, "sites": [["Al", "2a", 0, 0, 0], ["N", "4i", 0.276, 0, 0.2784], ["H", "4i", 0.3309, 0, 0.47], ["H", "8j", 0.1658, 0.2864, 0.7356], ["F", "2b", 0, 0.5, 0], ["F", "4i", 0.0122, 0, 0.75]], "relaxed_in": "r²SCAN+rVV10", "starting_structure": "a calculated one from the Materials Project"}, "values": {"band_gap_eV": 8.16, "gap_type": "direct", "valence_top_at": "Γ", "conduction_bottom_at": "Γ", "least_direct_gap_eV": 8.16, "band_gap_with_spin_orbit_eV": 8.16}, "ground_state": {"method": "r²SCAN+rVV10", "program": "dft", "energy_above_hull_meV_per_atom": 3, "band_gap_eV": 6.78, "magnetic_order": "none"}, "notes_on_the_results": {"notes": ["Spin–orbit coupling doesn't change the gap in r²SCAN on this structure, and so is taken not to change HSE06's."], "on_the_method": {"known_error": "In our tests on 19 halides to which it gave over 6 eV, HSE06 was 2 eV narrower than the measured gap on average."}}, "run_times": {"this_property": ["HSE06 single point with band energies (12 atoms, 75 k-points, bands at 1 k-point): 7 s on 16 vCPUs (Intel Xeon).", "r²SCAN single point, 2 runs (12 atoms): 3 s (96 k-points) and 10 s (450 k-points) on 4 vCPUs (Intel Xeon).", "r²SCAN single point with band energies, 2 runs (12 atoms, 96 k-points): 4 s (bands at 5 k-points) and 7 s (bands at 183 k-points) on 4 vCPUs (Intel Xeon).", "r²SCAN+SOC single point with band energies (12 atoms, 96 k-points, with a search for the band edges over many further k-points): 4 s on 16 vCPUs (AMD EPYC).", "Together these used 4.5 vCPU-minutes.", "Of these, the runs added for a study of the band edges with spin–orbit coupling (methods run: r²SCAN, r²SCAN+SOC) used 2.7 vCPU-minutes.", "A calculation may also rest on runs that weren't added for it."]}}